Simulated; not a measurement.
{"material": "amorphous SiO₂/largely crystalline HfO₂ with an oxide layer of 75% Sn and 25% Nb", "family": "dipole layers between amorphous silica and largely crystalline hafnia", "design": {"dopant": "Sn", "codopant": "Nb", "share": 25}, "added_cations_1e14_per_cm2": {"Nb": 1.81, "Sn": 5.44}, "method": "Learned potentials made this structure. NEP89 quenched the two films, and PET-MAD relaxed them, and then, with every mass set to 25 u, melted the middle of the stack at 5000 K, held it at 3200 K for 4.5 ps, cooled it to 1400 K in 9 ps and then to 100 K, and relaxed it. r²SCAN at 500 eV (PAW, Γ point, dipole correction) then relaxed it for up to 12 steps, towards 0.12 eV/Å. Atoms tagged 0 stayed where the potentials put them, and those tagged 2 moved as one body. The undoped stacks' and crystalline oxides' values were calculated beforehand in the DFT code, with the same PAW files. A threshold shift is the vacuum step of a blank, which is the same stack with a layer of HfO₂, less this stack's.", "check_against_measurements": "This method missed its check: for six elements, differences between mean shifts were 0.32 V off, where 0.25 was allowed and predicting no change gives 0.44. That supports a large change's direction, and not its size. The other quantities are unchecked. No measured shift was compared for Nb. No measured shift was compared for Sn.", "limits": "There is no silicon channel, gate metal or fixed charge, and the layer was put at the interface by hand. The potentials have no explicit long-range electrostatics. PET-MAD's energies favour large dipoles more than r²SCAN's do, so it probably exaggerates differences between layers. The slab's free faces can set its gap. The melt's height is fixed by an assumed volume for each oxide, which the added thickness mostly repeats.", "note": "This is one small glass. Its step scatters from glass to glass by 0.6 to 1.2 V, depending on the layer, so only the mean of many is a prediction. A state's shares are as the DFT code divides it among the atoms, and another division would give other shares.", "zero_of_the_shifts": "The blank only adds HfO₂ to HfO₂, which should shift nothing, yet its vacuum step lies 0.26 ± 0.05 V from that of the stack with no layer, for an unknown cause. So the zero of these shifts is unsure by about that much, and those from the blank were mostly more negative than the measured ones. This layer's mean shift is negative from the blank and positive from the stack with no layer, so the calculation doesn't show which way it moves a threshold.", "threshold_shift_of_all_cells_V": {"mean": -0.129, "standard_error": 0.076, "cells": 112, "mean_from_the_stack_with_no_layer": 0.129}, "r2SCAN": {"vacuum_step_hafnia_less_silica_eV": -1.687, "slab_gap_eV": 3.4, "highest_filled_state_shares": {"Si": 0.01, "O": 0.96, "Hf": 0.03, "Nb": 0.0, "Sn": 0.0}, "lowest_empty_state_shares": {"Si": 0.01, "O": 0.53, "Hf": 0.1, "Nb": 0.1, "Sn": 0.25}, "threshold_shift_V": 0.446, "largest_force_left_eV_per_angstrom": 0.087, "dopants": {"Nb": {"effective_coordination_number": 4.65, "oxygen_bond_angstrom": 1.922, "share_of_its_oxygens_on_Si": 0.18, "share_of_its_oxygens_on_Hf": 0.45}, "Sn": {"effective_coordination_number": 4.79, "oxygen_bond_angstrom": 2.004, "share_of_its_oxygens_on_Si": 0.39, "share_of_its_oxygens_on_Hf": 0.46}}, "Si_O_Si_bridges": 41, "oxygens_on_one_Si": 14, "O_O_bonds": 0}, "structure_from_the_learned_potentials": {"cell_angstrom": [10.5, 10.5, 30.0], "elements": "Si Si O O O O Si Si O Si Si Si O O Si O O O O O Si Si Si O Si Si O O Si Si O Si O O O O O Si Si O O O O O O O O O O O Si O Si O O O Si O O O Si O O O O O O O O Si Si O O O O O Hf Hf Hf O O O Hf O O O O O Hf O Hf O Hf O O O O Hf O O Hf O Hf Hf Hf O O Hf Hf O Hf O O O O O Hf O O O O O Hf Hf Hf O Hf O Hf O O O O O O Hf O O O O O Hf O Hf O O Nb O Sn Nb Sn Sn O Sn Sn O O O O O Sn O O O O O O O O", "tags": "1110111010001000001010101001111100010000111001100100101001011110011001011121111112121222212121211222122211121122221211122121211222111122222211211111111111111111111111111", "positions_angstrom": [[3.759, 3.847, 13.014], [7.958, 1.181, 9.416], [2.422, 5.82, 9.813], [2.651, 1.291, 7.47], [5.387, 8.109, 12.107], [9.971, 9.061, 11.523], [3.875, 8.48, 12.502], [8.625, 1.405, 6.361], [9.053, 6.402, 12.038], [2.862, 2.906, 7.401], [1.826, 6.92, 8.754], [10.411, 3.842, 6.311], [9.56, 10.39, 15.558], [6.499, 3.457, 7.634], [7.624, 4.631, 7.678], [4.256, 3.054, 6.479], [7.015, 5.874, 6.854], [8.949, 10.359, 5.938], [3.195, 9.456, 11.437], [7.37, 8.236, 5.813], [10.336, 0.148, 11.263], [3.783, 0.12, 7.508], [3.575, 4.644, 10.017], [3.461, 9.398, 6.477], [8.706, 8.004, 11.748], [7.291, 8.768, 9.019], [8.755, 1.414, 8.004], [5.81, 6.872, 14.766], [8.445, 4.985, 12.636], [6.791, 4.077, 10.186], [10.383, 1.136, 12.595], [10.345, 6.032, 16.103], [2.096, 7.242, 5.608], [6.136, 8.044, 8.129], [7.091, 1.838, 5.875], [8.47, 7.518, 18.979], [9.135, 4.276, 7.224], [0.604, 6.722, 6.095], [6.324, 7.329, 6.665], [3.176, 3.6, 8.859], [0.446, 2.547, 14.736], [1.242, 0.2, 10.399], [7.062, 2.449, 9.95], [7.843, 4.937, 9.242], [9.776, 2.42, 5.729], [7.746, 8.067, 10.415], [1.61, 8.347, 9.49], [1.421, 3.504, 6.894], [3.222, 7.095, 7.93], [5.151, 4.592, 13.378], [3.409, 7.758, 6.452], [8.639, 8.682, 8.06], [6.101, 5.291, 14.543], [4.869, 7.239, 5.944], [4.225, 9.196, 13.992], [10.0, 7.893, 5.83], [8.78, 8.806, 6.411], [3.267, 4.268, 11.547], [7.026, 10.352, 9.267], [8.052, 8.587, 13.099], [9.802, 2.332, 13.549], [1.094, 6.028, 17.172], [2.713, 4.404, 14.2], [5.224, 0.85, 7.283], [3.758, 9.966, 8.969], [7.3, 4.402, 11.661], [5.244, 4.63, 9.966], [0.204, 5.249, 5.474], [0.657, 6.54, 7.712], [2.459, 9.646, 10.022], [5.748, 2.313, 6.762], [9.131, 0.849, 10.454], [9.113, 1.861, 17.517], [6.234, 2.568, 20.808], [7.904, 2.462, 24.52], [9.254, 7.193, 16.348], [4.986, 3.098, 17.048], [4.76, 4.181, 20.419], [4.557, 7.724, 20.376], [3.591, 2.512, 20.777], [1.363, 9.195, 16.736], [2.654, 5.967, 24.514], [9.96, 7.725, 20.414], [10.346, 2.465, 24.463], [8.089, 9.79, 17.459], [7.906, 5.961, 24.515], [2.648, 9.466, 24.518], [10.3, 7.718, 22.506], [9.051, 7.714, 24.093], [6.094, 4.181, 18.779], [6.464, 9.462, 22.993], [0.968, 2.466, 20.876], [9.052, 0.711, 24.095], [0.887, 5.99, 20.517], [7.577, 4.209, 22.703], [6.689, 10.139, 15.066], [6.726, 2.073, 16.975], [3.798, 0.714, 24.093], [5.05, 0.712, 22.508], [7.579, 0.71, 22.707], [2.344, 2.443, 19.128], [5.051, 7.712, 22.506], [3.798, 7.715, 24.09], [3.8, 4.214, 24.095], [10.308, 0.662, 20.46], [6.64, 0.654, 19.183], [3.442, 4.208, 18.566], [1.214, 5.967, 22.987], [7.271, 9.208, 19.215], [6.119, 5.859, 20.9], [6.464, 5.961, 22.992], [7.578, 7.714, 22.705], [5.05, 4.213, 22.51], [10.302, 0.714, 22.507], [8.904, 9.628, 20.384], [10.347, 5.966, 24.46], [2.13, 5.765, 18.887], [3.093, 7.437, 15.67], [3.004, 7.561, 18.885], [2.328, 7.718, 22.699], [2.329, 0.717, 22.702], [3.703, 9.828, 17.314], [6.463, 2.46, 22.993], [7.516, 2.519, 18.896], [1.212, 9.467, 22.988], [9.004, 2.256, 20.292], [4.963, 0.837, 20.338], [10.342, 9.467, 24.462], [1.215, 2.466, 22.99], [2.653, 2.466, 24.519], [8.591, 4.344, 18.864], [8.914, 5.908, 20.82], [9.595, 4.605, 16.183], [5.959, 7.554, 18.952], [5.089, 9.462, 24.46], [9.051, 4.211, 24.09], [5.095, 2.462, 24.467], [5.097, 5.966, 24.466], [7.9, 9.463, 24.526], [2.329, 4.216, 22.703], [1.901, 2.471, 16.885], [9.994, 4.166, 20.39], [10.301, 4.212, 22.505], [2.156, 9.389, 18.733], [0.978, 9.407, 20.878], [0.42, 6.302, 14.603], [3.024, 9.334, 15.702], [7.653, 5.192, 14.04], [0.02, 3.055, 16.857], [7.93, 0.767, 15.85], [6.274, 8.549, 13.87], [7.376, 5.89, 19.354], [3.435, 2.28, 13.141], [9.863, 8.94, 16.918], [2.316, 6.31, 14.302], [3.689, 9.688, 20.129], [6.061, 9.372, 20.897], [2.845, 7.24, 12.694], [9.556, 3.778, 12.817], [4.219, 2.042, 15.684], [2.443, 2.039, 14.862], [0.297, 8.396, 18.7], [8.448, 1.936, 14.405], [0.781, 3.89, 18.778], [3.613, 5.861, 20.551], [4.218, 1.71, 18.566], [1.195, 0.736, 18.942], [2.125, 0.105, 14.687], [5.718, 4.568, 15.929]]}, "structure_after_r2SCAN": {"cell_angstrom": [10.5, 10.5, 30.0], "elements": "Si Si O O O O Si Si O Si Si Si O O Si O O O O O Si Si Si O Si Si O O Si Si O Si O O O O O Si Si O O O O O O O O O O O Si O Si O O O Si O O O Si O O O O O O O O Si Si O O O O O Hf Hf Hf O O O Hf O O O O O Hf O Hf O Hf O O O O Hf O O Hf O Hf Hf Hf O O Hf Hf O Hf O O O O O Hf O O O O O Hf Hf Hf O Hf O Hf O O O O O O Hf O O O O O Hf O Hf O O Nb O Sn Nb Sn Sn O Sn Sn O O O O O Sn O O O O O O O O", "tags": "1110111010001000001010101001111100010000111001100100101001011110011001011121111112121222212121211222122211121122221211122121211222111122222211211111111111111111111111111", "positions_angstrom": [[3.769, 3.692, 12.988], [7.974, 1.168, 9.417], [2.432, 5.818, 9.816], [2.651, 1.291, 7.47], [5.36, 7.82, 12.098], [9.955, 8.99, 11.521], [3.864, 8.296, 12.442], [8.625, 1.405, 6.361], [9.055, 6.322, 12.016], [2.862, 2.906, 7.401], [1.826, 6.92, 8.754], [10.411, 3.842, 6.311], [9.532, 10.117, 15.47], [6.499, 3.457, 7.634], [7.624, 4.631, 7.678], [4.256, 3.054, 6.479], [7.015, 5.874, 6.854], [8.949, 10.359, 5.938], [3.268, 9.338, 11.394], [7.37, 8.236, 5.813], [10.336, 0.071, 11.254], [3.783, 0.12, 7.508], [3.579, 4.636, 10.021], [3.461, 9.398, 6.477], [8.696, 7.926, 11.724], [7.291, 8.768, 9.019], [8.755, 1.414, 8.004], [5.744, 6.661, 14.778], [8.44, 4.91, 12.625], [6.79, 4.068, 10.173], [10.37, 1.036, 12.593], [10.325, 5.75, 16.028], [2.096, 7.242, 5.608], [6.136, 8.044, 8.129], [7.091, 1.838, 5.875], [8.468, 7.168, 18.917], [9.135, 4.276, 7.224], [0.604, 6.722, 6.095], [6.324, 7.329, 6.665], [3.176, 3.6, 8.859], [0.423, 2.439, 14.698], [1.272, 0.151, 10.45], [7.088, 2.441, 9.947], [7.843, 4.937, 9.242], [9.776, 2.42, 5.729], [7.733, 8.035, 10.401], [1.603, 8.344, 9.478], [1.421, 3.504, 6.894], [3.222, 7.095, 7.93], [5.198, 4.342, 13.384], [3.409, 7.758, 6.452], [8.639, 8.682, 8.06], [6.107, 5.09, 14.547], [4.869, 7.239, 5.944], [4.221, 9.006, 13.933], [10.0, 7.893, 5.83], [8.78, 8.806, 6.411], [3.284, 4.23, 11.552], [7.026, 10.352, 9.267], [8.007, 8.469, 13.074], [9.761, 2.22, 13.529], [1.107, 5.702, 17.058], [2.76, 4.256, 14.2], [5.224, 0.85, 7.283], [3.758, 9.966, 8.969], [7.273, 4.387, 11.653], [5.245, 4.62, 9.957], [0.204, 5.249, 5.474], [0.657, 6.54, 7.712], [2.482, 9.614, 10.023], [5.748, 2.313, 6.762], [9.156, 0.796, 10.432], [9.11, 1.566, 17.44], [6.223, 2.225, 20.748], [7.881, 2.104, 24.458], [9.293, 6.968, 16.239], [4.984, 2.847, 16.992], [4.738, 3.84, 20.365], [4.556, 7.381, 20.304], [3.572, 2.174, 20.707], [1.343, 9.036, 16.668], [2.631, 5.609, 24.451], [9.966, 7.378, 20.343], [10.323, 2.107, 24.4], [8.115, 9.519, 17.422], [7.883, 5.603, 24.453], [2.624, 9.108, 24.455], [10.276, 7.36, 22.444], [9.028, 7.356, 24.03], [6.086, 3.845, 18.745], [6.441, 9.104, 22.93], [0.956, 2.129, 20.81], [9.028, 0.353, 24.032], [0.871, 5.653, 20.432], [7.554, 3.851, 22.641], [6.663, 9.898, 15.048], [6.695, 1.765, 16.945], [3.775, 0.355, 24.031], [5.027, 0.354, 22.446], [7.556, 0.352, 22.644], [2.327, 2.108, 19.046], [5.027, 7.353, 22.444], [3.775, 7.357, 24.028], [3.777, 3.856, 24.032], [10.314, 0.304, 20.403], [6.614, 0.307, 19.137], [3.433, 3.888, 18.472], [1.191, 5.609, 22.924], [7.27, 8.875, 19.146], [6.098, 5.532, 20.836], [6.441, 5.603, 22.929], [7.555, 7.355, 22.642], [5.027, 3.854, 22.447], [10.278, 0.355, 22.445], [8.9, 9.278, 20.309], [10.324, 5.608, 24.398], [2.119, 5.441, 18.802], [2.947, 7.262, 15.548], [3.007, 7.226, 18.812], [2.305, 7.359, 22.636], [2.306, 0.358, 22.639], [3.718, 9.537, 17.236], [6.44, 2.101, 22.931], [7.492, 2.168, 18.855], [1.188, 9.109, 22.925], [9.009, 1.888, 20.207], [4.935, 0.499, 20.263], [10.319, 9.109, 24.4], [1.192, 2.107, 22.927], [2.63, 2.108, 24.456], [8.572, 3.992, 18.838], [8.896, 5.564, 20.769], [9.511, 4.365, 16.208], [5.95, 7.214, 18.874], [5.066, 9.104, 24.398], [9.028, 3.852, 24.028], [5.072, 2.104, 24.404], [5.074, 5.608, 24.404], [7.876, 9.104, 24.463], [2.306, 3.857, 22.641], [1.847, 2.158, 16.831], [9.979, 3.816, 20.34], [10.278, 3.853, 22.442], [2.173, 9.054, 18.635], [0.958, 9.042, 20.822], [0.342, 5.919, 14.487], [3.006, 9.15, 15.61], [7.665, 5.094, 14.043], [-0.015, 2.813, 16.813], [7.93, 0.523, 15.791], [6.244, 8.309, 13.85], [7.364, 5.552, 19.294], [3.369, 2.138, 13.051], [9.874, 8.701, 16.855], [2.221, 6.123, 14.168], [3.688, 9.35, 20.055], [6.054, 9.002, 20.828], [2.738, 7.133, 12.608], [9.503, 3.654, 12.788], [4.181, 1.866, 15.598], [2.405, 1.857, 14.782], [0.307, 8.068, 18.609], [8.434, 1.755, 14.39], [0.764, 3.578, 18.719], [3.591, 5.514, 20.473], [4.211, 1.402, 18.495], [1.216, 0.389, 18.906], [2.103, -0.07, 14.596], [5.778, 4.338, 15.934]]}, "run_times": ["melt and quench of 2 cells with the learned potential PET-MAD, 64 runs (169 atoms): 3,264 to 5,570 s each on 4 vCPUs (AMD EPYC, Intel Xeon).", "r²SCAN relaxation, 126 runs (169 atoms): 157 to 1,310 s each on 16 vCPUs (AMD EPYC, Intel Xeon).", "HSE06 single point, 3 runs (169 atoms): 434 to 859 s each on 16 vCPUs (AMD EPYC, Intel Xeon)."]}